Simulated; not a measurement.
{"formula": "Ge", "space_group": "Fd-3m", "property": "the band gap in LAK, TASK, mTASK or HLE17, semilocal stand-ins for a hybrid", "method": {"name": "a meta-GGA made for gaps, starting from the crystal as relaxed in r²SCAN", "program": "VASP 6.6.1", "settings": {"functional": "LAK"}, "run_in": "LAK", "in_general": "Each meta-GGA is self-consistent on the ground state's structure and magnetic order, without spin–orbit coupling. In our tests against measured gaps, mean errors for s–p semiconductors and wide-gap insulators were: TASK +0.1 and −0.5 eV, mTASK +0.4 and +0.5, LAK −0.2 and −2.4, HLE17 −0.3 and −1.7, and r²SCAN −0.6 and −2.5. All were low for oxides with empty d shells, and TASK averaged −0.7 in oxides and fluorides. VASP gives the levels, and our own scripts find the band edges. Any check in GPAW calls Libxc through a wrapper of our own for LAK and HLE17, and makes some of its PAW files afresh."}, "structure": {"origin_choice": 2, "cell": {"a": 5.673}, "sites": [["Ge", "8a", 0.125, 0.125, 0.125]], "relaxed_in": "r²SCAN", "starting_structure": "a measured one from the Crystallography Open Database"}, "values": {"band_gap_in_LAK_in_eV": 0.76, "excess_of_the_least_direct_gap_over_the_band_gap_in_LAK_in_eV": 0.01}, "notes_on_the_results": {"notes": ["Band gap in LAK, by VASP, on the structure that r²SCAN gave: 0.76 eV, indirect, from Γ to L. The least direct gap is 0.78 eV, at Γ.", "Band gap in r²SCAN itself, by our DFT code in the ground state: 0.37 eV, direct, at Γ."]}, "run_times": {"this_calculation": ["VASP, LAK ground state and band-edge search (2 atoms, 7×7×7 k-mesh): 55 s on 16 vCPUs (Intel Xeon)."]}}